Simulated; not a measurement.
{"formula": "C20H38N2O8", "space_group": "P-1", "property": "Bader charges", "method": {"name": "r²SCAN+rVV10, with Bader's analysis of the density", "program": "our DFT code", "known_error": "In our tests on over 100 crystals, our DFT code's and VASP's mean charges of an element differed by 0.01 e in the median, and by about 0.3 e at most, in perchlorates, where our DFT code's match a calculation with all the electrons."}, "notes": ["Sites are numbered by element in the order of the structure's list, and are given only where an element's atoms differ by 0.05 e or more.", "A Bader charge is not an oxidation state: in a salt it's usually smaller, and in an alloy it also counts how the atoms share the space.", "Our own script averages the atoms' charges, and gives any maximum of the density on a bond between two like atoms of a non-metal or metalloid to those atoms.", "The remaining notes are on the crystal's structure and ground state.", "In a crystal of molecules, the gap in r²SCAN+rVV10 was typically 35 to 45% narrower than by G₀W₀ in our tests."], "structure": {"cell": {"a": 7.259, "b": 7.92, "c": 10.232, "alpha": 99.59, "beta": 105.22, "gamma": 107.6}, "sites": [["C", "2i", 0.0206, 0.1837, 0.1561], ["C", "2i", 0.0593, 0.2716, 0.309], ["C", "2i", 0.1474, 0.3531, 0.908], ["C", "2i", 0.1738, 0.2112, 0.6951], ["C", "2i", 0.2485, 0.4018, 0.0655], ["C", "2i", 0.2516, 0.5793, 0.459], ["C", "2i", 0.3176, 0.1505, 0.6333], ["C", "2i", 0.3398, 0.1528, 0.1555], ["C", "2i", 0.3944, 0.7463, 0.4372], ["C", "2i", 0.4602, 0.7829, 0.8724], ["H", "2i", -0.0101, 0.2531, 0.8746], ["H", "2i", 0.0405, 0.9656, 0.8651], ["H", "2i", 0.0288, 0.0951, 0.6692], ["H", "2i", 0.0771, 0.7893, 0.6622], ["H", "2i", 0.0915, 0.7758, 0.9127], ["H", "2i", 0.1399, 0.4763, 0.8749], ["H", "2i", 0.1375, 0.319, 0.6503], ["H", "2i", 0.1873, 0.2455, 0.3755], ["H", "2i", 0.1709, 0.6236, 0.527], ["H", "2i", 0.1909, 0.4961, 0.1175], ["H", "2i", 0.2301, 0.0568, 0.5274], ["H", "2i", 0.3084, 0.8098, 0.3691], ["H", "2i", 0.3396, 0.5052, 0.5123], ["H", "2i", 0.3551, 0.6554, 0.7927], ["H", "2i", 0.3899, 0.0753, 0.6982], ["H", "2i", 0.4129, 0.4749, 0.0946], ["H", "2i", 0.3947, 0.8888, 0.8638], ["H", "2i", 0.4828, 0.8468, 0.54], ["H", "2i", 0.4787, 0.7571, 0.9755], ["O", "2i", 0.1078, 0.4631, 0.3271], ["O", "2i", 0.2667, 0.2778, 0.843], ["O", "2i", 0.2983, 0.0233, 0.2093], ["O", "2i", 0.4699, 0.306, 0.6247], ["N", "2i", 0.2087, 0.2415, 0.122]], "relaxed_in": "r²SCAN+rVV10", "starting_structure": "a measured one from the Crystallography Open Database"}, "values": {"mean_charges_e": {"C": 0.51, "H": 0.04, "O": -1.16, "N": -1.27}, "charges_of_unlike_sites_e": {"C1": 0.37, "C2": 0.52, "C3": 0.47, "C4": 0.51, "C5": 0.35, "C6": 0.5, "C7": 0.51, "C8": 1.49, "C9": 0.48, "C10": -0.06, "H1": 0.06, "H2": 0.07, "H3": 0.02, "H4": 0.0, "H5": 0.03, "H6": 0.02, "H7": 0.03, "H8": 0.04, "H9": 0.01, "H10": 0.07, "H11": 0.0, "H12": 0.05, "H13": 0.06, "H14": 0.04, "H15": 0.05, "H16": 0.08, "H17": 0.04, "H18": 0.04, "H19": 0.07, "O1": -1.14, "O2": -1.13, "O3": -1.26, "O4": -1.12}, "mean_basin_volumes_Å3": {"C": 7.4, "H": 6.1, "O": 14.3, "N": 10.8}}, "ground_state": {"method": "r²SCAN+rVV10", "program": "our DFT code", "energy_above_hull_meV_per_atom": 183, "magnetic_order": "none"}, "notes_on_the_results": {"notes": ["The remaining notes are on the crystal's structure and ground state.", "Its volume ends 5% smaller than in the measured structure from which it began. The calculation leaves out thermal and zero-point expansion."]}, "run_times": {"this_property": ["Our DFT code, r²SCAN+rVV10 single point with Bader charges (68 atoms, 100 k-points): 21 s on 16 vCPUs (AMD EPYC)."]}}